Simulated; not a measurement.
{"formula": "Sr3Ni3Si7", "space_group": "Amm2", "property": "Bader charges", "method": {"name": "r²SCAN, with Bader's analysis of the density", "program": "our DFT code", "known_error": "In our tests on over 100 crystals, our DFT code's and VASP's mean charges of an element differed by 0.01 e in the median, and by about 0.3 e at most, in perchlorates, where our DFT code's match a calculation with all the electrons."}, "notes": ["Sites are numbered by element in the order of the structure's list, and are given only where an element's atoms differ by 0.05 e or more.", "A Bader charge is not an oxidation state: in a salt it's usually smaller, and in an alloy it also counts how the atoms share the space.", "Our own script averages the atoms' charges, and gives any maximum of the density on a bond between two like atoms of a non-metal or metalloid to those atoms.", "Electrons between the atoms, as in an electride, count as an atom's unless the density has a maximum there."], "structure": {"cell": {"a": 4.244, "b": 4.074, "c": 26.71}, "sites": [["Sr", "2a", 0, 0, 0], ["Sr", "2a", 0, 0, 0.3652], ["Sr", "2b", 0.5, 0, 0.6817], ["Ni", "2a", 0, 0, 0.132], ["Ni", "2b", 0.5, 0, 0.5467], ["Ni", "2b", 0.5, 0, 0.8145], ["Si", "2a", 0, 0, 0.2191], ["Si", "2a", 0, 0, 0.5904], ["Si", "2a", 0, 0, 0.7749], ["Si", "2b", 0.5, 0, 0.0899], ["Si", "2b", 0.5, 0, 0.2744], ["Si", "2b", 0.5, 0, 0.4581], ["Si", "2b", 0.5, 0, 0.9056]], "relaxed_in": "r²SCAN", "starting_structure": "a calculated one, made by putting other elements into a structure from the Materials Project or the Crystallography Open Database and relaxing it with the learned potential PET-OMat"}, "values": {"mean_charges_e": {"Sr": 1.33, "Ni": -0.7, "Si": -0.27}, "charges_of_unlike_sites_e": {"Ni1": -0.74, "Ni2": -0.67, "Ni3": -0.68, "Si1": -0.41, "Si2": 0.03, "Si3": -0.11, "Si4": 0.02, "Si5": -0.05, "Si6": -0.66, "Si7": -0.7}, "mean_basin_volumes_Å3": {"Sr": 16.9, "Ni": 15.7, "Si": 19.0}}, "ground_state": {"method": "r²SCAN", "program": "our DFT code", "energy_above_hull_meV_per_atom": 41, "magnetic_order": "none"}, "run_times": {"this_property": ["Our DFT code, r²SCAN single point with Bader charges (13 atoms, 480 k-points): 21 s on 16 vCPUs (AMD EPYC)."]}}